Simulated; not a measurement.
{"formula": "ZrAu3", "space_group": "Pmmn", "property": "surface energy and work function", "of": {"face": "(0 1 0)", "termination": "half a plane of ZrAu, with 2 Au at 1.53 Å beneath it as cut"}, "method": {"name": "r²SCAN on a slab", "program": "dft", "known_error": "In our r²SCAN tests, work functions were 0.2 eV too low on average and up to 0.7 (37 faces of 16 crystals), and five elements' mean surface energies within 21% of measurement; compounds' are untested."}, "notes": ["The surface stress is rough: in our test on one face of a metal, it went from 0.8 to 1.9 N/m with the mesh and the thickness.", "The cut leaves half of one plane on each side, and a face that ends in a whole plane can have very different values.", "The cut breaks 25.2 Au–Au (2.87 to 3.10 Å) and 25.2 Zr–Au (2.90 to 3.06 Å) bonds per nm², for the two new faces together.", "The slab is bare and stoichiometric. A learned potential (PET-OMat) chose its cut and starting positions, from which r²SCAN relaxed it. A reconstruction may have been missed, and no other thickness was tried.", "The values leave out spin–orbit coupling."], "structure": {"origin_choice": 2, "cell": {"a": 4.841, "b": 6.129, "c": 4.923}, "sites": [["Zr", "2a", 0.25, 0.25, 0.1612], ["Au", "2b", 0.25, 0.75, 0.16], ["Au", "4e", 0.25, 0.5032, 0.6646]], "relaxed_in": "r²SCAN", "starting_structure": "a calculated one from the Materials Project", "slab": {"atoms": 48, "thickness_A": 18.4, "surface_cell": {"a": 4.84, "b": 9.85, "gamma": 90.0}}}, "values": {"surface_energy_J_per_m2": 1.4, "work_function_eV": 3.85, "tensile_surface_stress_averaged_over_directions_N_per_m": 1.0, "outer_atoms_move_out_from_slab_middle_A": {"Zr": -0.45, "Au": -0.2}}, "ground_state": {"method": "r²SCAN", "program": "dft", "energy_above_hull_meV_per_atom": 0, "magnetic_order": "none"}, "notes_on_the_results": {"notes": ["Another cut of this face gives 1.5 J/m², as the mean of its two sides.", "Another cut of this face gives 1.36 J/m²."]}, "run_times": {"this_property": ["The learned potential PET-OMat, first guess at the structure, which DFT may not use (8 atoms): 15 s on 4 vCPUs (AMD EPYC).", "The learned potential PET-OMat, screening and relaxations of candidate slabs, 3 runs (at most 112 atoms): from 54 s (1 face) to 2.0 min (13 faces) on 16 vCPUs (AMD EPYC), summing to 4.0 min.", "r²SCAN relaxation in a fixed cell, 5 runs (cell with vacuum): from 59 s (24 atoms, 48 k-points, 4 steps) to 3.0 min (48 atoms, 32 k-points, 5 steps) on 16 vCPUs (AMD EPYC), summing to 8.6 min.", "r²SCAN single point, 9 runs: from 15 s (8 atoms, 1,512 k-points) to 3.1 min (48 atoms, 72 k-points, cell with vacuum) on 16 vCPUs (AMD EPYC), summing to 9.4 min.", "Together these used 5.9 vCPU-hours.", "These runs were for 5 cuts of its faces together."]}}